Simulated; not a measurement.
{"formula": "AgAu5Si", "space_group": "P4/mmm", "property": "Bader charges", "method": {"name": "r²SCAN, with Bader's analysis of the density", "program": "our DFT code", "known_error": "In our tests on over 100 crystals, our DFT code's and VASP's mean charges of an element differed by 0.01 e in the median, and by about 0.3 e at most, in perchlorates, where our DFT code's match a calculation with all the electrons."}, "notes": ["Sites are numbered by element in the order of the structure's list, and are given only where an element's atoms differ by 0.05 e or more.", "A Bader charge is not an oxidation state: in a salt it's usually smaller, and in an alloy it also counts how the atoms share the space.", "Our own script averages the atoms' charges, and gives any maximum of the density on a bond between two like atoms of a non-metal or metalloid to those atoms.", "Electrons between the atoms, as in an electride, count as an atom's unless the density has a maximum there.", "The values leave out spin–orbit coupling."], "structure": {"cell": {"a": 4.181, "c": 7.03}, "sites": [["Ag", "1a", 0, 0, 0], ["Au", "1c", 0.5, 0.5, 0], ["Au", "4i", 0, 0.5, 0.2918], ["Si", "1d", 0.5, 0.5, 0.5]], "relaxed_in": "r²SCAN", "starting_structure": "a calculated one from the Open Quantum Materials Database"}, "values": {"mean_charges_e": {"Ag": 0.29, "Au": -0.27, "Si": 1.04}, "charges_of_unlike_sites_e": {"Au1": -0.15, "Au2": -0.29}, "mean_basin_volumes_Å3": {"Ag": 15.5, "Au": 19.4, "Si": 10.3}}, "ground_state": {"method": "r²SCAN", "program": "our DFT code", "energy_above_hull_meV_per_atom": 6, "magnetic_order": "none"}, "run_times": {"this_property": ["Our DFT code, r²SCAN single point with Bader charges (7 atoms, 720 k-points): 17 s on 4 vCPUs (AMD EPYC)."]}}